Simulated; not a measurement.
{"formula": "MnFe", "space_group": "Pmma", "property": "phonon-limited electrical resistivity", "method": {"name": "An attempt at harmonic phonons and their coupling to each spin's electrons by linear response in PBEsol, without spin–orbit coupling", "program": "dft", "known_error": "It leaves out magnons and disorder of the spins, and in our tests it gave 0.24 to 0.79 times the measured resistivities of seven magnets that are ordered at 300 K, and Fe's current a polarisation of 21%, against 77% measured in a film (arXiv:2412.20531)."}, "notes": ["It's in PBEsol since we don't run r²SCAN's linear response on magnets.", "The remaining notes are on the crystal's structure and ground state.", "r²SCAN puts the magnetic metals Cr, Fe and Co too low in energy beside many of their compounds, so one that has been made can seem unstable, most of all where that element is among its competing phases.", "r²SCAN can give a metal moments that are too large, or that the real one lacks, and can choose the wrong order.", "r²SCAN's large moments on Mn made several metals' volumes over 5% too large in our tests."], "caution": "The crystal's structure or ground state is in some doubt; see the notes after the results.", "values": {"resistivity_300K_microohm_cm": null}, "structure": {"cell": {"a": 4.283, "b": 2.666, "c": 4.68}, "sites": [["Mn", "2e", 0.25, 0, 0.1474], ["Fe", "2f", 0.25, 0.5, 0.6319]], "relaxed_in": "r²SCAN", "starting_structure": "a calculated one from the Open Quantum Materials Database"}, "ground_state": {"method": "r²SCAN", "program": "dft", "energy_above_hull_meV_per_atom": 138, "magnetic_order": "antiferromagnetic"}, "notes_on_the_results": {"notes": ["No value is given. PBEsol loses its moments, so the response would be of another state than the ground state's. Either state may be the real one.", "The remaining notes are on the crystal's structure and ground state.", "Another structure of this formula, one from the Materials Project in space group P4/mmm, lies 23 meV per atom below the crystal.", "Against the structure on which the magnetic orders were first compared, the lowest one's relaxation strains the crystal by up to 2.9% and shifts atoms by up to 0.12 Å."]}, "run_times": {"this_property": ["PBEsol single point, 3 runs (8 atoms): from 4 s (84 k-points, spin-polarised) to 48 s (1,008 k-points, spin-polarised) on 4 vCPUs (Intel Xeon), summing to 64 s.", "PBEsol relaxation, 2 runs (8 atoms): 17 s (462 k-points, 5 steps) and 19 s (360 k-points, spin-polarised, 10 steps) on 4 vCPUs.", "Together these used 6.7 vCPU-minutes."]}}